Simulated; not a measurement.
{"series": "Interstitial Cu at the dislocations of GaN", "what_changes": "the dislocation", "about": "These values are gathered from the members' own records, and the series may have further members that aren't given here. A pair of members is compared in the methods that have both. The methods disagree on it if two put it in opposite orders, each by more than any stated margin, and it's otherwise too close to tell if one is within that margin. Signs are counted likewise. A percentage is null where the mean size is within the margin. Agreement between methods doesn't show that they're right.", "quantities": [{"quantity": "the binding energy at the best place found, with the Fermi level at mid-gap unless a note says otherwise, in eV (positive for attraction)", "methods_and_checks": ["Plane-wave PAW DFT, on periodic arrays of dislocations 1 to 4 nm apart. r²SCAN relaxed the structures, and the other methods are single points. This kind of calculation missed its small check against measurements. In Si, r²SCAN binds neutral O 44% and neutral B 90% more strongly than measured, and neutral Au 53% more weakly, though measurements average over sites. A weaker check of sites, mostly against images of nitride alloys, passed with 9 of 10: in eight cases in GaN, AlN and diamond (four from one experiment) r²SCAN puts the solute on the observed side of the core, as its size alone would, and in GaN it picks the dislocation that gathers more Al, but not the one that gathers more Mg. Binding energies in other hosts, and the charge levels, are unchecked."], "members": [{"member": "perfect basal screw dislocation (shuffle set)", "note": "Its charge is +1 at the core and +1 in the perfect crystal. Its record lists doubts.", "r²SCAN": 1.93, "HSE06": 1.84, "dielectric-dependent r²SCAN hybrid": 2.14}, {"member": "threading edge (a-type) dislocation (5/7 ring)", "note": "Its charge is +1 at the core and +1 in the perfect crystal. Its Fermi level is 51% of the way up the gap.", "r²SCAN": 3.51, "HSE06": 3.37, "dielectric-dependent r²SCAN hybrid": 3.55}, {"member": "threading edge (a-type) dislocation (8 ring)", "note": "Its charge is +1 at the core and +1 in the perfect crystal. Its record lists doubts.", "r²SCAN": 4.37, "HSE06": 4.28, "dielectric-dependent r²SCAN hybrid": 4.38}, {"member": "threading screw (c-type) dislocation", "note": "Its charge is +1 at the core and +1 in the perfect crystal.", "r²SCAN": 3.39, "HSE06": 3.18, "dielectric-dependent r²SCAN hybrid": 3.34}, {"member": "threading mixed (a+c) dislocation", "note": "Its charge is +1 at the core and +1 in the perfect crystal. Its record lists doubts.", "r²SCAN": 3.79, "HSE06": 3.44, "dielectric-dependent r²SCAN hybrid": 3.69}], "agreement": {"margin": 0.03, "all methods": {"on_each_member's_sign": {"agree": 5, "disagree": 0}, "on_each_pair's_order": {"agree": 10, "disagree": 0}}, "HSE06 against r²SCAN": {"on_each_member's_sign": {"agree": 5, "disagree": 0}, "on_each_pair's_order": {"agree": 10, "disagree": 0}, "mean_difference": -0.176, "mean_absolute_difference_as_percent_of_the_mean_size": 5.2, "mean_absolute_difference_in_changes_between_members_as_percent_of_their_mean_size": 12.1}, "dielectric-dependent r²SCAN hybrid against r²SCAN": {"on_each_member's_sign": {"agree": 5, "disagree": 0}, "on_each_pair's_order": {"agree": 10, "disagree": 0}, "mean_difference": 0.022, "mean_absolute_difference_as_percent_of_the_mean_size": 2.4, "mean_absolute_difference_in_changes_between_members_as_percent_of_their_mean_size": 13.4}}}]}